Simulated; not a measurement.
{"formula": "Ca3NiSi2", "space_group": "Pnma", "property": "Bader charges", "method": {"name": "r²SCAN, with Bader's analysis of the density", "program": "our DFT code", "known_error": "In our tests on over 100 crystals, our DFT code's and VASP's mean charges of an element differed by 0.01 e in the median, and by about 0.3 e at most, in perchlorates, where our DFT code's match a calculation with all the electrons."}, "notes": ["Sites are numbered by element in the order of the structure's list, and are given only where an element's atoms differ by 0.05 e or more.", "A Bader charge is not an oxidation state: in a salt it's usually smaller, and in an alloy it also counts how the atoms share the space.", "Our own script averages the atoms' charges, and gives any maximum of the density on a bond between two like atoms of a non-metal or metalloid to those atoms.", "Electrons between the atoms, as in an electride, count as an atom's unless the density has a maximum there."], "values": {"mean_charges_e": {"Ca": 1.34, "Ni": -0.93, "Si": -1.55}, "charges_of_unlike_sites_e": {"Si1": -1.74, "Si2": -1.35}, "mean_basin_volumes_Å3": {"Ca": 15.6, "Ni": 21.6, "Si": 37.0}}, "structure": {"cell": {"a": 11.464, "b": 4.167, "c": 11.928}, "sites": [["Ca", "4c", 0.0677, 0.25, 0.1176], ["Ca", "4c", 0.1962, 0.25, 0.7982], ["Ca", "4c", 0.3873, 0.25, 0.0529], ["Ni", "4c", 0.127, 0.25, 0.3581], ["Si", "4c", 0.2881, 0.25, 0.4755], ["Si", "4c", 0.4508, 0.25, 0.8119]], "relaxed_in": "r²SCAN", "starting_structure": "a calculated one from the Alexandria database"}, "ground_state": {"method": "r²SCAN", "program": "our DFT code", "energy_above_hull_meV_per_atom": 92, "magnetic_order": "none"}, "run_times": {"this_property": ["Our DFT code, r²SCAN single point with Bader charges (24 atoms, 162 k-points): 37 s on 16 vCPUs (Intel Xeon)."]}}